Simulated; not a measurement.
{"formula": "Y3Ru", "space_group": "Pnma", "property": "Bader charges", "method": {"name": "r²SCAN, with Bader's analysis of the density", "program": "our DFT code", "known_error": "In our tests on over 100 crystals, our DFT code's and VASP's mean charges of an element differed by 0.01 e in the median, and by about 0.3 e at most, in perchlorates, where our DFT code's match a calculation with all the electrons."}, "notes": ["A Bader charge is not an oxidation state: in a salt it's usually smaller, and in an alloy it also counts how the atoms share the space.", "Our own script averages the atoms' charges, and gives any maximum of the density on a bond between two like atoms of a non-metal or metalloid to those atoms.", "Electrons between the atoms, as in an electride, count as an atom's unless the density has a maximum there."], "structure": {"cell": {"a": 7.318, "b": 9.211, "c": 6.375}, "sites": [["Y", "4c", 0.0459, 0.25, 0.1329], ["Y", "8d", 0.1748, 0.0657, 0.6707], ["Ru", "4c", 0.386, 0.25, 0.9667]], "relaxed_in": "r²SCAN", "starting_structure": "a calculated one from the Materials Project"}, "values": {"mean_charges_e": {"Y": 1.03, "Ru": -3.09}, "mean_basin_volumes_Å3": {"Y": 22.5, "Ru": 40.0}}, "ground_state": {"method": "r²SCAN", "program": "our DFT code", "energy_above_hull_meV_per_atom": 0, "magnetic_order": "none"}, "run_times": {"this_property": ["Our DFT code, r²SCAN single point with Bader charges (16 atoms, 200 k-points): 20 s on 16 vCPUs (AMD EPYC)."]}}